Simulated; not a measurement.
{"material": "amorphous HfO₂", "defect": "Sn in place of Hf", "method": "These results are calculated by density functional theory, in the hybrid HSE06 unless a key names another functional. The film is modelled by 6 periodic cells, with no surface, which were chosen from 12 for a low energy and a wide gap. First the learned potential PET-MAD-S 1.6 quenched them from the melt at about 70 K/ps, with springs to keep hot anions from pairing. r²SCAN then aged each by keeping whichever of over 100 local disturbances lowered it, and r²SCAN+rVV10 relaxed it to zero stress. Plain r²SCAN then relaxed its atoms once more. Each site is a random Hf atom of a cell. The film only relaxes about the defect, and isn't melted or annealed with it, so an impurity that was there during growth may be bonded otherwise. Our plane-wave PAW DFT code relaxed each charge at fixed volume and spin, first in r²SCAN (500 eV) from distorted starts and from the neighbouring charges' structures, and then in HSE06 (450 eV) from the best of those, at Γ. Spin–orbit coupling and zero-point motion are left out. Charged cells have Kumagai and Oba's correction, and vertical levels that of Gake et al., both in our own code, with the film's dielectric constants from perturbation theory in r²SCAN, at Γ in one to three of its cells.", "known_error": "In our tests, mostly on vacancies, H and main-group guests in oxides and nitrides, a site's thermodynamic level in HSE06 moved by 0.05 eV in VASP at the same structures (root mean square), by 0.2 in a cell four times as large, and by 0.2 with 60% more starts, which moved a mean of six sites by 0.1. Most hardly moved, and a few by 1 eV or more. Those starts moved HSE06's vertical levels by 0.4 eV, and formation energies in both HSE06 and r²SCAN by 0.2, apart from two sites in Si₃N₄. Where we compared them, HSE06's gaps of such cells lay from about 1.5 eV under measured ones (SiO₂ and AlN) to about 1 over (Nb₂O₅), so whether a level near an edge is in a real film's gap isn't settled.", "check_against_measurements": "In HSE06, eleven vertical levels in amorphous oxides were 0.9 eV from measured absorption, photoemission and detrapping energies (root mean square), which misses our bar of 0.6, though an absorption also has the attraction that these leave out. The error in a change was 1.2 eV, against 2.1 for predicting none. HSE06's thermodynamic levels in two silicate glasses failed against redox potentials in melts: under 80% of pairs were in order, and changes were worse than predicting none. A melt compensates each charge and these cells don't, and the errors follow the defect's charge, by about 1 eV for each unit.", "definitions": "A level is the Fermi level at which two relaxed charges are equal in energy, whatever barrier lies between them. A vertical level keeps the atoms of its first charge, and has no attraction between electron and hole. Each method's edges are its own highest filled and lowest empty levels of the same cell with nothing added. They can be tail states, and they and the film's own traps can lie on the miscoordinated atoms that a fast quench leaves. U is the level at which a charge gains an electron less that at which it loses one. It is given only at sites where every carrier is on or beside the defect, and the spin on the Sn changes in both steps with no bond between anions made or broken, so its mean needn't be the difference of the mean levels. A carrier counts as spread if under about half of it lies in a sphere of 15 atoms' volume. So small a cell can't hold a shallow, hydrogen-like state. A state with no unpaired electron is spin-restricted. Each method has its own state of each charge, which is the lowest that it found, except that one with a spread carrier has to be 0.7 eV lower to count, and one with a carrier trapped elsewhere 0.5 eV. Charges that weren't tried can be lower, as the film itself can trap further carriers. A bond is any contact within 0.45 Å of the covalent radii's sum that no third atom bridges at over 80°. Formation energies have the Fermi level at the method's own valence edge, and exchange atoms with grey Sn and hcp Hf. They leave out what the glass itself gained, where undoing the defect shows a gain. If the Sn held all the change, its formal valence would be the charge plus 4. An atom's spin or share is that in its Voronoi cell.", "charges_tried": ["+1", "0", "−1", "−2"], "site": "5 of 6", "place_angstrom": [9.9, 5.91, 1.85], "bonds_of_the_Hf_that_was_there_in_r2scan": "O at 1.99, O at 2.02, O at 2.08, O at 2.08, O at 2.10, O at 2.14 Å", "the_host_cells_atoms_by_number_of_bonds_in_r2scan": {"Hf": {"5": 1, "6": 17, "7": 16, "8": 1, "9": 1}, "O": {"2": 2, "3": 48, "4": 22}}, "structure_before_relaxing_made_from_the_r2scan_host": {"lattice_angstrom": [[11.121, 0.202, -0.323], [0.203, 11.042, -0.149], [-0.323, -0.149, 10.817]], "positions_angstrom": {"Hf1": [4.98, 5.27, 3.17], "Hf2": [10.66, 5.91, 9.07], "Hf3": [10.78, 9.32, 4.62], "Hf4": [8.72, 0.39, 9.89], "Hf5": [2.32, 7.56, 9.04], "Hf6": [1.1, 0.61, 3.82], "Hf7": [5.89, 2.84, 9.09], "Hf8": [9.4, 3.11, 7.99], "Hf9": [2.0, 3.44, 8.98], "Hf10": [10.93, 4.09, 4.29], "Hf11": [3.6, 10.79, 1.56], "Hf12": [7.27, 9.58, 3.83], "Hf13": [7.41, 6.51, 8.43], "Hf14": [3.95, 2.83, 0.96], "Hf15": [3.06, 3.45, 5.33], "Hf16": [5.07, 8.08, 0.46], "Hf17": [4.77, 7.04, 6.09], "Hf18": [1.32, 6.04, 6.31], "Hf19": [1.15, 1.34, 0.29], "Hf20": [9.69, 2.65, 1.61], "Hf21": [2.74, 8.35, 3.7], "Hf22": [10.43, 8.99, 8.41], "Hf23": [6.66, 0.23, 1.15], "Hf24": [2.11, 5.66, 0.87], "Hf25": [8.87, 1.4, 5.24], "Hf26": [3.83, 10.67, 5.91], "Hf27": [0.79, 0.04, 7.75], "Hf28": [7.2, 9.42, 6.94], "Hf29": [5.41, 1.33, 4.02], "Hf30": [8.52, 8.48, 0.38], "Hf31": [6.93, 5.32, 0.62], "Hf32": [4.43, 10.72, 9.2], "Hf33": [6.43, 3.91, 5.71], "Hf34": [0.59, 8.79, 1.26], "Hf35": [8.18, 6.65, 5.09], "O36": [8.67, 4.35, 1.07], "O37": [10.14, 7.97, 1.64], "O38": [5.57, 1.1, 10.1], "O39": [9.6, 5.77, 3.84], "O40": [1.12, 7.64, 5.08], "O41": [0.56, 7.69, 10.29], "O42": [5.56, 6.47, 1.66], "O43": [5.19, 10.17, 0.38], "O44": [9.01, 8.42, 4.2], "O45": [1.25, 2.38, 4.8], "O46": [3.94, 3.25, 9.78], "O47": [5.96, 7.8, 7.59], "O48": [0.91, 9.47, 3.23], "O49": [6.46, 4.76, 9.46], "O50": [1.7, 5.43, 9.55], "O51": [2.92, 0.15, 7.9], "O52": [0.31, 6.98, 7.92], "O53": [10.58, -0.02, 9.11], "O54": [3.12, 10.57, 3.61], "O55": [3.07, 6.75, 7.3], "O56": [9.07, 7.45, 9.44], "O57": [3.5, 6.95, 0.02], "O58": [9.49, 2.67, 3.74], "O59": [3.82, 1.52, 5.39], "O60": [0.0, 3.83, 8.78], "O61": [4.81, 3.33, 3.99], "O62": [5.56, 10.47, 4.6], "O63": [1.73, 7.18, 2.15], "O64": [0.06, 5.55, 0.54], "O65": [4.97, 1.23, 2.02], "O66": [7.13, 9.21, 1.81], "O67": [4.55, 5.03, 5.66], "O68": [10.21, 1.58, 6.78], "O69": [8.44, 3.38, 6.28], "O70": [6.57, 8.01, 5.03], "O71": [6.51, 7.24, 10.26], "O72": [10.36, 2.31, -0.39], "O73": [5.53, 10.49, 7.42], "O74": [10.8, 5.14, 6.0], "O75": [7.87, 2.03, 8.84], "O76": [2.0, 3.34, 0.27], "O77": [7.16, 0.42, 3.14], "O78": [8.53, 7.67, 6.91], "O79": [7.39, 10.06, 10.35], "O80": [1.75, 4.89, 4.66], "O81": [3.7, 8.69, 5.56], "O82": [8.36, -1.0, 8.35], "O83": [6.99, 5.67, 6.59], "O84": [2.42, 1.56, 2.18], "O85": [3.38, 4.58, 2.01], "O86": [4.05, 6.82, 4.01], "O87": [1.18, 1.61, 9.02], "O88": [6.84, 5.29, 4.09], "O89": [5.77, 3.83, 1.31], "O90": [3.92, 8.78, 2.04], "O91": [2.39, 3.99, 7.09], "O92": [8.87, 5.04, 8.53], "O93": [8.27, 1.39, 0.86], "O94": [10.12, 9.84, -0.04], "O95": [8.08, 10.58, 5.48], "O96": [11.11, 1.24, 1.8], "O97": [1.44, 9.28, 8.47], "O98": [1.82, 10.35, 0.72], "O99": [5.49, 3.0, 7.24], "O100": [10.67, 9.74, 6.53], "O101": [1.69, 10.79, 5.66], "O102": [6.91, 2.06, 5.01], "O103": [10.45, 11.26, 4.11], "O104": [3.31, 0.96, -0.1], "O105": [8.13, 6.72, 1.45], "O106": [3.96, 8.71, 9.39], "O107": [11.02, 4.19, 2.27], "Sn108": [9.9, 5.91, 1.85]}}, "gap_in_hse06_ev": 5.72, "gap_in_r2scan_ev": 4.56, "levels": [{"charges": "+1/0", "above_valence_edge_in_hse06_ev": 0.87, "below_conduction_edge_in_hse06_ev": 4.85, "above_valence_edge_in_r2scan_ev": 0.21, "notes_on_hse06": ["Here a carrier lies mainly on the film's atoms beyond the defect's first neighbours at charge +1, in a trap that the film has anyway or that the defect made."]}, {"charges": "0/−1", "above_valence_edge_in_hse06_ev": 4.2, "below_conduction_edge_in_hse06_ev": 1.51, "above_valence_edge_in_r2scan_ev": 3.26}, {"charges": "−1/−2", "above_valence_edge_in_hse06_ev": 3.09, "below_conduction_edge_in_hse06_ev": 2.63, "above_valence_edge_in_r2scan_ev": 2.31}, {"charges": "0/−2", "above_valence_edge_in_hse06_ev": 3.65, "below_conduction_edge_in_hse06_ev": 2.07, "above_valence_edge_in_r2scan_ev": 2.78}], "vertical_levels": [{"from_charge": "−1", "to_charge": "0", "above_valence_edge_in_hse06_ev": 2.01, "below_conduction_edge_in_hse06_ev": 3.71}, {"from_charge": "−1", "to_charge": "−2", "above_valence_edge_in_hse06_ev": 4.4, "below_conduction_edge_in_hse06_ev": 1.31}, {"from_charge": "−2", "to_charge": "−1", "above_valence_edge_in_hse06_ev": 1.89, "below_conduction_edge_in_hse06_ev": 3.82}], "u_by_charge_in_hse06_ev": {"−1": -1.11}, "states_in_hse06": [{"charge": "+1", "unpaired_electrons": 1, "carriers": "some trapped elsewhere in the film", "lowest_of_the_charges_tried_at_fermi_levels": "below 0.87 eV", "formation_energy_in_r2scan_ev": 5.84, "correction_included_in_hse06_ev": 0.01, "bonds_of_the_added_Sn": "O at 1.98, O at 2.01, O at 2.04, O at 2.04, O at 2.06, O at 2.13 Å", "atoms_with_most_spin": [{"atom": "O74", "spin": 0.61, "from_the_added_atom_angstrom": 3.9, "bonds": "Hf at 2.19, Hf at 2.22, Hf at 2.31 Å"}, {"atom": "O39", "spin": 0.34, "from_the_added_atom_angstrom": 2.0, "bonds": "Sn at 2.04, Hf at 2.11, Hf at 2.19 Å"}], "other_minima": [{"uncorrected_energy_over_this_in_hse06_ev": 0.39, "unpaired_electrons": 1}], "unpaired_electrons_tried_in_either_method": [1], "starts": {"HSE06": 3, "r²SCAN": 10}, "largest_force_ev_per_angstrom": 0.034, "relaxed_positions_of_atoms_that_moved_over_0.15_angstrom": {"Hf3": [10.7, 9.39, 4.47], "Hf18": [1.19, 6.37, 6.24], "Hf22": [10.32, 8.94, 8.23], "O40": [1.09, 7.77, 4.94], "O53": [10.52, -0.17, 9.07], "O55": [2.93, 6.75, 7.23], "O60": [0.07, 3.98, 8.37], "O74": [10.3, 5.74, 5.67], "O80": [1.6, 4.87, 5.03], "O83": [7.17, 5.61, 6.63], "O91": [2.72, 3.45, 7.22], "O92": [8.91, 4.97, 8.67], "O94": [10.06, 9.93, 0.18], "O97": [1.39, 9.19, 8.33]}}, {"charge": "0", "unpaired_electrons": 0, "lowest_of_the_charges_tried_at_fermi_levels": "above 0.87 eV and below 3.65 eV", "formation_energy_in_r2scan_ev": 6.04, "bonds_of_the_added_Sn": "O at 1.97, O at 2.01, O at 2.04, O at 2.04, O at 2.06, O at 2.16 Å", "unpaired_electrons_tried_in_either_method": [0], "starts": {"HSE06": 1, "r²SCAN": 11}, "largest_force_ev_per_angstrom": 0.018, "relaxed_positions_of_atoms_that_moved_over_0.15_angstrom": {"O94": [10.07, 9.91, 0.15]}}, {"charge": "−1", "unpaired_electrons": 1, "carriers": "on or beside the defect", "formation_energy_in_r2scan_ev": 9.3, "correction_included_in_hse06_ev": 0.2, "bonds_of_the_added_Sn": "O at 2.00, O at 2.03, O at 2.09, O at 2.45 Å", "atoms_with_most_spin": [{"atom": "Sn108", "spin": 0.44}, {"atom": "O39", "spin": 0.11, "from_the_added_atom_angstrom": 2.4, "bonds": "Hf at 2.10, Hf at 2.25, Hf at 2.25, Sn at 2.45 Å"}], "unpaired_electrons_tried_in_either_method": [1], "starts": {"HSE06": 2, "r²SCAN": 13}, "largest_force_ev_per_angstrom": 0.036, "relaxed_positions_of_atoms_that_moved_over_0.15_angstrom": {"Hf2": [10.57, 5.87, 9.23], "Hf3": [10.64, 9.12, 4.17], "Hf4": [8.66, 0.49, 9.68], "Hf8": [9.43, 3.44, 7.6], "Hf9": [1.88, 3.34, 8.99], "Hf10": [10.56, 3.78, 4.64], "Hf12": [7.17, 9.33, 3.77], "Hf13": [7.27, 6.59, 8.44], "Hf18": [0.87, 6.11, 6.17], "Hf19": [1.23, 1.43, 0.43], "Hf22": [10.06, 8.96, 8.01], "Hf25": [8.74, 1.05, 4.86], "Hf28": [6.9, 9.41, 6.78], "Hf30": [8.66, 8.53, 0.34], "Hf31": [7.1, 5.4, 0.63], "Hf34": [0.68, 8.9, 1.1], "Hf35": [8.16, 6.46, 5.25], "O36": [8.54, 4.1, 0.66], "O37": [10.11, 8.69, 1.8], "O38": [5.71, 1.1, 10.03], "O39": [10.11, 5.98, 4.66], "O40": [1.09, 7.67, 4.85], "O41": [0.78, 7.4, 10.47], "O42": [5.7, 6.57, 1.7], "O44": [8.81, 8.13, 4.05], "O47": [5.78, 7.88, 7.66], "O48": [1.08, 9.53, 3.1], "O50": [1.61, 5.34, 9.44], "O51": [2.84, -0.04, 7.95], "O52": [0.07, 6.9, 7.97], "O53": [10.11, 0.09, 8.31], "O55": [2.76, 6.68, 7.14], "O57": [3.65, 6.8, -0.15], "O58": [9.16, 2.51, 3.55], "O60": [-0.24, 3.67, 9.22], "O61": [5.02, 3.3, 3.96], "O62": [5.63, 10.43, 4.75], "O64": [0.09, 5.49, 0.72], "O67": [4.43, 4.96, 5.55], "O68": [9.95, 2.07, 6.11], "O69": [8.46, 4.27, 5.83], "O70": [6.44, 7.95, 5.11], "O72": [10.4, 1.92, -0.33], "O73": [5.43, 10.63, 7.41], "O74": [11.05, 4.52, 6.49], "O75": [8.0, 2.25, 8.65], "O79": [7.56, 10.08, 10.41], "O80": [1.66, 4.86, 4.88], "O82": [8.0, -1.07, 8.25], "O83": [6.57, 5.78, 6.65], "O84": [2.56, 1.57, 2.23], "O87": [1.11, 1.45, 9.08], "O91": [2.62, 3.33, 7.19], "O92": [8.81, 5.21, 8.32], "O94": [10.35, 9.78, -0.55], "O95": [8.14, 10.29, 5.32], "O96": [11.24, 1.48, 1.91], "O97": [1.13, 9.18, 8.52], "O99": [5.6, 3.11, 7.28], "O100": [10.64, 9.46, 6.14], "O102": [6.94, 2.01, 5.25], "O103": [10.5, 11.11, 3.89], "O105": [8.58, 6.64, 1.37], "O106": [3.78, 8.77, 9.42], "O107": [10.6, 4.28, 2.62], "Sn108": [10.36, 6.22, 2.24]}}, {"charge": "−2", "unpaired_electrons": 0, "carriers": "on or beside the defect", "lowest_of_the_charges_tried_at_fermi_levels": "above 3.65 eV", "formation_energy_in_r2scan_ev": 11.61, "correction_included_in_hse06_ev": 0.55, "bonds_of_the_added_Sn": "O at 2.03, O at 2.12, O at 2.14, Hf at 3.22 Å", "unpaired_electrons_tried_in_either_method": [0, 2], "starts": {"HSE06": 1, "r²SCAN": 19}, "largest_force_ev_per_angstrom": 0.014, "relaxed_positions_of_atoms_that_moved_over_0.15_angstrom": {"Hf2": [10.56, 5.88, 9.28], "Hf3": [10.61, 8.97, 4.06], "Hf4": [8.69, 0.45, 9.68], "Hf8": [9.44, 3.43, 7.62], "Hf9": [1.85, 3.36, 8.99], "Hf10": [10.54, 3.77, 4.68], "Hf12": [7.1, 9.31, 3.75], "Hf13": [7.25, 6.59, 8.45], "Hf17": [4.63, 6.93, 6.09], "Hf18": [0.83, 6.12, 6.19], "Hf19": [1.23, 1.45, 0.45], "Hf22": [10.04, 8.94, 7.94], "Hf24": [2.17, 5.78, 0.78], "Hf25": [8.74, 1.0, 4.87], "Hf28": [6.87, 9.39, 6.78], "Hf31": [7.11, 5.43, 0.63], "Hf34": [0.62, 8.93, 1.1], "Hf35": [8.14, 6.46, 5.27], "O36": [8.48, 4.06, 0.66], "O37": [9.96, 9.03, 1.76], "O39": [10.1, 6.03, 4.9], "O40": [1.15, 7.64, 4.86], "O41": [0.73, 7.42, 10.48], "O42": [5.71, 6.58, 1.71], "O44": [8.71, 8.07, 4.0], "O45": [1.1, 2.37, 4.75], "O47": [5.74, 7.86, 7.67], "O48": [1.07, 9.48, 3.09], "O50": [1.62, 5.36, 9.45], "O51": [2.84, 0.01, 7.96], "O52": [0.06, 6.87, 8.01], "O53": [10.07, 0.09, 8.2], "O55": [2.76, 6.69, 7.17], "O57": [3.66, 6.83, -0.17], "O58": [9.16, 2.44, 3.56], "O60": [-0.27, 3.68, 9.28], "O61": [5.01, 3.31, 3.97], "O63": [1.87, 7.29, 2.07], "O64": [0.14, 5.45, 0.74], "O67": [4.4, 4.94, 5.59], "O68": [9.92, 2.05, 6.11], "O69": [8.46, 4.25, 5.84], "O70": [6.4, 7.95, 5.12], "O72": [10.41, 1.9, -0.33], "O73": [5.41, 10.62, 7.39], "O74": [11.09, 4.42, 6.56], "O75": [8.0, 2.24, 8.67], "O78": [8.36, 7.67, 6.94], "O80": [1.58, 4.83, 4.92], "O82": [7.99, -1.08, 8.23], "O83": [6.55, 5.77, 6.65], "O87": [1.08, 1.46, 9.1], "O89": [5.75, 4.0, 1.34], "O91": [2.63, 3.28, 7.2], "O92": [8.8, 5.21, 8.33], "O94": [10.36, 9.82, -0.64], "O95": [8.06, 10.26, 5.31], "O96": [11.23, 1.48, 1.92], "O97": [1.11, 9.19, 8.46], "O99": [5.62, 3.09, 7.3], "O100": [10.54, 9.26, 6.04], "O102": [6.94, 2.0, 5.24], "O103": [10.49, 11.02, 3.93], "O105": [8.61, 6.67, 1.26], "O106": [3.75, 8.81, 9.43], "O107": [10.48, 4.3, 2.69], "Sn108": [10.44, 6.29, 2.29]}}]}